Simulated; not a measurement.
{"formula": "Y5Sb4As", "space_group": "I4/mmm", "property": "orbital make-up of the electronic states", "method": {"name": "r²SCAN+rVV10, with Löwdin's projections of the states", "program": "our DFT code", "known_error": "In our tests on 61 crystals, our DFT code and VASP agreed within 0.05 eV on a centre and 1 point on a share nine times in ten, but another choice of orbitals often changes a share by 10 to 60% of itself, and typically moves a centre by 0.1 eV, or by 0.3 for an early metal's d and 0.7 for a metal's p."}, "notes": ["Our DFT code projects the states on free atoms' orbitals, made orthogonal by Löwdin's method, and our own script averages over energy, so counts and shares are approximate.", "A shell's centre is the mean energy of the middle 80% of its filled states, over all its element's atoms, and its marks are the means around their 10% and 90% points. Its count includes its share of the bonds, so a formally empty shell has one too.", "Energies are from the Fermi level, and states are counted down to −17 eV. A shell may have gaps between its marks, so its centre is a mean and needn't be a level. Weight in a distant band can pull a mark far out, and the centre too.", "Densities of states are of both spins, and are converged to about 5%, except beside narrow peaks and in dips. Those at the Fermi level are averaged over about 0.1 eV, so beside a steep edge they take in its tail.", "The rest of the states lies in shells that aren't named, such as most elements' outer s, or in no orbital, as between the atoms. Most metals' empty p shells aren't projected on, so their neighbours' counts and shares take in part of that weight.", "The d shell of Y is wide enough to take in part of the neighbours' states, so its weight in the filled states and at the Fermi level can be too high.", "These states are calculated without spin–orbit coupling, which would split Sb 5p."], "structure": {"cell": {"a": 4.325, "c": 30.535}, "sites": [["Y", "2a", 0, 0, 0], ["Y", "4e", 0, 0, 0.2002], ["Y", "4e", 0, 0, 0.4049], ["Sb", "4e", 0, 0, 0.0993], ["Sb", "4e", 0, 0, 0.3018], ["As", "2b", 0, 0, 0.5]], "relaxed_in": "r²SCAN+rVV10", "starting_structure": "a calculated one from the Alexandria database"}, "values": {"filled_shells": {"Y 4d": {"electrons_per_atom": 2.0, "centre_eV": null, "lower_mark_eV": null, "upper_mark_eV": -1.1}, "Sb 5s": {"electrons_per_atom": 1.5, "centre_eV": -9.1, "lower_mark_eV": -9.6, "upper_mark_eV": -8.3}, "Sb 5p": {"electrons_per_atom": 3.9, "centre_eV": -2.24, "lower_mark_eV": -3.6, "upper_mark_eV": -1.1}, "As 4s": {"electrons_per_atom": 1.6, "centre_eV": -10.44, "lower_mark_eV": -10.7, "upper_mark_eV": -9.9}, "As 4p": {"electrons_per_atom": 4.0, "centre_eV": -2.35, "lower_mark_eV": -3.6, "upper_mark_eV": -1.4}}, "states_at_the_fermi_level_per_eV_per_atom": 0.11, "mean_states_per_eV_per_atom_in_ranges_from_the_fermi_level": {"−1.5 to 0 eV": 0.38, "−0.3 to 0 eV": 0.1, "0 to 0.3 eV": 0.1, "0 to 1.5 eV": 0.25}, "shares_at_the_fermi_level_percent": {"Y 4d": 61, "Sb 5p": 31, "As 4p": 5, "the rest": 3}, "states_at_the_fermi_level_per_eV_per_atom_of_its_element": {"Y 4d": 0.13, "Sb 5s": 0.0, "Sb 5p": 0.082, "As 4s": 0.0, "As 4p": 0.051}}, "ground_state": {"method": "r²SCAN+rVV10", "program": "our DFT code", "energy_above_hull_meV_per_atom": 25, "magnetic_order": "none"}, "notes_on_the_results": {"notes": ["Part of Y 4d lies far down, among the s bands, which pull its lower mark down to −7.7 eV, and can pull its centre too, which comes out at −2.57 eV, so neither is given as a value.", "Within 1.5 eV of the Fermi level the density of states, per eV and atom and averaged over about 0.1 eV, is highest (1.05) at the lower end of that range. Within 1.5 eV of the Fermi level it is lowest (0.092) at +0.10 eV."]}, "run_times": {"this_property": ["Our DFT code, r²SCAN+rVV10 single point with density of states (10 atoms, 8×8×8 k-mesh, 15×15×15 k-mesh for the density of states): 40 s on 16 vCPUs (AMD EPYC)."]}}